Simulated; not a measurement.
{"material": "amorphous Si₅₀K₂₉Na₂₁ oxide", "nominal_atomic_percent": {"K": 12.89, "Na": 9.33, "O": 55.56, "Si": 22.22}, "how_its_cells_were_made": "The learned potential PET-MAD-S 1.6 cooled 6 melts of about 99 atoms (starting temperature 3500 to 4200 K) at 76 to 92 K/ps, with its pressure corrected to DFT's, to 45% of their starting temperature, and then to 300 K in a few ps. VASP, in r²SCAN+rVV10 without spin, then relaxed each glass's atoms and volume at 0 K. Springs kept the hot anions from pairing. So fast a quench leaves more disorder than a real glass has, and the composition may really crystallise or unmix.", "cell": "Number 1 of 6. One cell's values scatter about the glass's.", "atoms_in_the_cell": {"K": 13, "Na": 9, "O": 55, "Si": 22}, "structure": {"method": "A learned potential's quench, last relaxed in r²SCAN+rVV10 by our DFT code.", "cubic_cell_side_angstrom": 11.714, "positions_angstrom": {"K": [[5.18, 5.86, 11.36], [11.6, 1.53, 9.37], [1.57, 3.56, 5.95], [4.84, 4.87, 3.69], [3.14, 7.55, 7.05], [2.5, 0.16, 7.52], [3.37, 0.08, 10.95], [0.73, 6.25, 0.94], [5.95, 4.2, 7.3], [5.09, 10.28, 4.19], [10.69, 0.16, 3.21], [10.41, 3.42, 5.18], [8.46, 1.71, 7.74]], "Na": [[2.41, 3.88, 11.16], [4.41, 1.87, 5.41], [10.32, 7.25, 10.42], [1.89, 8.61, 10.74], [10.92, 4.14, 10.52], [1.93, 4.03, 2.54], [11.2, 10.45, 0.22], [10.36, 6.55, 3.69], [8.94, 0.74, 11.52]], "O": [[10.03, 6.85, 1.39], [11.7, 3.84, 8.38], [9.21, 2.71, 10.13], [7.36, 6.59, 1.36], [6.9, 9.15, 2.09], [3.25, 7.43, 0.41], [0.59, 5.37, 3.89], [5.5, 8.22, 5.76], [5.26, 2.02, 11.55], [11.15, 8.5, 7.44], [3.68, 2.72, 7.21], [11.56, 1.18, 6.08], [2.48, 4.68, 8.6], [8.15, 8.83, 5.84], [0.56, 3.58, 0.6], [6.18, 0.97, 4.68], [3.48, 1.4, 1.5], [10.48, 8.81, 4.5], [2.58, 6.61, 2.82], [2.91, 2.33, 3.93], [8.16, 2.74, 0.8], [7.24, 7.23, 3.95], [11.15, 1.07, 0.24], [0.63, 6.21, 7.45], [5.74, 2.44, 2.45], [5.1, 7.23, 2.37], [2.92, 5.71, 5.25], [8.15, 2.2, 3.37], [0.72, 9.58, 2.98], [11.5, 10.99, 7.95], [8.79, 4.69, 2.46], [8.56, 4.18, 6.86], [4.52, 3.68, 9.59], [6.9, 0.05, 2.28], [2.55, 11.42, 3.2], [1.24, 7.8, 4.87], [2.44, 2.08, 9.51], [8.5, 10.36, 3.74], [7.41, 6.47, 6.52], [10.08, 6.33, 5.95], [6.26, 1.67, 9.06], [3.32, 9.11, 2.55], [6.8, 3.89, 10.54], [10.42, 2.64, 2.26], [1.78, 10.36, 0.72], [0.62, 10.37, 5.5], [9.62, 6.41, 8.24], [9.04, 10.64, 1.15], [0.59, 5.88, 10.09], [8.9, 5.05, 11.53], [3.99, 4.0, 1.2], [1.83, 9.42, 8.52], [11.34, 9.22, 10.03], [0.98, 1.62, 2.33], [9.78, 10.92, 5.9]], "Si": [[3.54, 7.6, 1.95], [0.39, 9.11, 4.51], [6.71, 1.37, 3.26], [0.23, 9.48, 8.57], [3.22, 3.18, 8.65], [10.91, 6.92, 7.28], [6.96, 7.72, 5.55], [8.29, 3.56, 11.07], [8.83, 5.86, 1.26], [11.67, 2.23, 1.18], [1.82, 6.31, 4.29], [6.68, 7.59, 2.46], [0.88, 5.11, 8.7], [5.72, 2.68, 10.12], [11.3, 11.37, 6.37], [8.87, 3.08, 2.21], [7.9, 10.46, 2.21], [4.63, 2.55, 1.25], [9.2, 9.69, 5.02], [2.09, 10.14, 2.24], [8.82, 5.72, 6.92], [2.5, 1.29, 2.81]]}}, "density": {"method": "The volume that VASP's r²SCAN+rVV10 gave after the learned potential's quench.", "known_error": "It was 4% from the measured density (root mean square) in 45 oxide glasses and dense films.", "g_per_cm3": 2.29}, "thermal_conductivity": {"method": "Calculated by the harmonic theory of Allen and Feldman, in r²SCAN+rVV10 without spin, by our plane-wave PAW DFT code. That relaxed the cell's atoms again at its volume, to 0.003 eV/Å, and found its force constants by perturbation theory, at 500 eV and Γ. They were interpolated to 4×4×4 wavevectors, with the long-ranged forces of the Born charges. A mode's diffusivity sums its couplings to the others by the heat flux, and we gave that sum's delta function a Gaussian's standard deviation of 1.1 meV, which is four spacings of the lower half of the modes. The modes have Bose–Einstein statistics, and the structure is frozen at every temperature. Anharmonicity, the long free paths of sound waves, any electrons' heat and a film's interfaces are left out.", "known_error": "It usually reads low, and it failed its check on films. For about 55 bulk oxide glasses at room temperature, it gave a median 0.8 of the measured value, and 0.65 to 1.1 for eight in ten. About a quarter of those were measured as diffusivities, which we multiplied by our own heat capacities. For 19 oxide and nitride films the median was 0.8 too, but that range was 0.5 to 1.6, and it predicted the changes between one laboratory's films no better than assuming none. In–Zn and In–Ga–Zn oxides read 0.45 to 0.75, and no oxide of Hf or Zr could be checked. Other temperatures are nearly unchecked, and the cold values can be much lower still, as Si₃N₄'s was at 100 K.", "cautions": ["Some of these results are doubtful; see the notes after them."], "at_300_k_w_per_m_k": 0.62, "along_x_y_and_z_at_300_k_w_per_m_k": [0.768, 0.609, 0.483], "by_temperature_w_per_m_k": {"100 K": 0.379, "150 K": 0.478, "200 K": 0.542, "250 K": 0.587, "300 K": 0.62, "400 K": 0.666, "500 K": 0.695, "600 K": 0.714}, "notes_on_the_results": {"cautions": ["In this cell, some interpolated modes away from Γ are imaginary, and are left out."]}}, "dielectric_response": {"method": "Perturbation theory in r²SCAN+rVV10 by our DFT code, on a shifted 2×2×2 mesh, with the ions' part from the harmonic modes at Γ. One soft mode can dominate that part in a cell.", "known_error": "These weren't themselves checked against measurements. In 356 oxide cells both constants were a median 2% above those of a method in VASP, whose static constant erred by about 25% against measured oxides. That one was 1.6 to 1.8 times too high for five of nine films with much La or Zr, and only 0.4 to 0.6 of the four highest measured constants, those of Nb₂O₅, SrTa₂O₆, LaLuO₃ and a bismuth borate.", "electronic_dielectric_constant": 2.18, "static_dielectric_constant": 5.85, "mean_born_charges_e": {"K": 1.15, "Na": 1.02, "O": -1.6, "Si": 2.89}}, "run_times": ["r²SCAN+rVV10 relaxation, perturbation theory with a field and Allen–Feldman sums in our DFT code (99 atoms): 725 s on 16 vCPUs (AMD EPYC)."]}